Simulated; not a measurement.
{"formula": "Pd3Si", "space_group": "Pnma", "property": "relaxed structure and ground state", "method": {"name": "PBE+D3", "program": "dft", "in_general": "The crystal is relaxed with density functional theory in a plane-wave PAW code, using PBE+D3, with spin. That is PBE, a GGA functional, with the D3(BJ) correction for dispersion forces. DFT starts from a learned potential's guess (PET-MAD or PET-OMat) where that lies near the starting structure, and from the starting structure too where the guess goes far. A few collinear magnetic orders are tried wherever a moment survives, and the relaxation keeps the starting symmetry unless such an order lowers it. All this is at 0 K, for perfectly ordered crystals, without zero-point energy, spin–orbit coupling or a Hubbard U."}, "values": {"volume_Å3_per_atom": 14.26, "density_g_per_cm3": 10.11, "formation_energy_eV_per_atom": -0.645, "band_gap_eV": 0.0, "magnetic_order": "none"}, "structure": {"cell": {"a": 5.739, "b": 7.553, "c": 5.263}, "sites": [["Pd", "4c", 0.0046, 0.25, 0.0947], ["Pd", "8d", 0.1814, 0.0498, 0.6788], ["Si", "4c", 0.3982, 0.25, 0.9697]], "relaxed_in": "PBE+D3", "starting_structure": "a calculated one from the Materials Project", "before_relaxation": {"space_group": "Pnma", "cell": {"a": 5.823, "b": 7.556, "c": 5.292}, "sites": [["Pd", "4c", 0.0054, 0.25, 0.0965], ["Pd", "8d", 0.1783, 0.0521, 0.6769], ["Si", "4c", 0.394, 0.25, 0.9701]]}}, "notes_on_the_results": {"notes": ["Relaxed Pd₃Si: space group Pnma, 16 atoms in the primitive cell, 14.26 Å³ per atom, 10.11 g/cm³", "Neighbours: Pd1 has 2 Si at 2.35 and 2.37 Å (121° apart) and 8 Pd at 2.77 to 2.93 Å. Pd2 has 3 Si (1 at 2.35, 1 at 2.49 and 1 at 2.56 Å) and 10 Pd at 2.77 to 3.02 Å. Si has 8 Pd at 2.35 to 2.56 Å. The shortest Si–Si distance is 3.69 Å.", "DFT ends in this structure both from the starting structure and from a learned potential's guess.", "Formation energy: −0.645 eV per atom, from fcc Pd (space group Fm-3m) and Si (space group Fd-3m).", "Magnetism: no moments. No lower state came from starting with parallel spins.", "Band gap (PBE+D3): none, as the valence and conduction bands overlap, by at least 0.69 eV. The density of states at the Fermi level, averaged over about 0.1 eV, is 0.20 per eV per atom."]}, "run_times": {"this_calculation": ["PBE+D3 single point, 6 runs (16 atoms): from 11 s (144 k-points, light settings) to 27 s (54 k-points, spin-polarised) on 4 vCPUs (AMD EPYC), summing to 1.8 min.", "PBE+D3 relaxation, 2 runs (16 atoms, 180 k-points): 9 s (2 steps) and 13 s (7 steps) on 16 vCPUs (AMD EPYC).", "PBE+D3 relaxation (16 atoms, 72 k-points, 5 steps): 25 s on 4 vCPUs (AMD EPYC).", "PBE+D3 single point with band energies, 2 runs (16 atoms, 200 k-points): 17 s (bands at 180 k-points) and 83 s (bands at 558 k-points) on 16 vCPUs.", "PBE+D3 single point with band energies, 2 runs (16 atoms, 200 k-points): 13 s (bands at 10 k-points) and 14 s (bands at 17 k-points) on 4 vCPUs (AMD EPYC).", "s-dftd3, D3 dispersion energies at several volumes (16 atoms): 1 s on 4 vCPUs (AMD EPYC).", "Together these used 43 vCPU-minutes."]}}